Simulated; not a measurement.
{"formula": "ScAl3", "space_group": "P6_3/mmc", "property": "orbital make-up of the electronic states", "method": {"name": "r²SCAN, with Löwdin's projections of the states", "program": "our DFT code", "known_error": "In our tests on 61 crystals, our DFT code and VASP agreed within 0.05 eV on a centre and 1 point on a share nine times in ten, but another choice of orbitals often changes a share by 10 to 60% of itself, and typically moves a centre by 0.1 eV, or by 0.3 for an early metal's d and 0.7 for a metal's p."}, "notes": ["Our DFT code projects the states on free atoms' orbitals, made orthogonal by Löwdin's method, and our own script averages over energy, so counts and shares are approximate.", "A shell's centre is the mean energy of the middle 80% of its filled states, over all its element's atoms, and its marks are the means around their 10% and 90% points. Its count includes its share of the bonds, so a formally empty shell has one too.", "Energies are from the Fermi level, and states are counted down to −17 eV. A shell may have gaps between its marks, so its centre is a mean and needn't be a level. Weight in a distant band can pull a mark far out, and the centre too.", "Densities of states are of both spins, and are converged to about 5%, except beside narrow peaks and in dips. Those at the Fermi level are averaged over about 0.1 eV, so beside a steep edge they take in its tail.", "The rest of the states lies in shells that aren't named, such as most elements' outer s, or in no orbital, as between the atoms. Most metals' empty p shells aren't projected on, so their neighbours' counts and shares take in part of that weight.", "The d shell of Sc is wide enough to take in part of the neighbours' states, so its weight in the filled states and at the Fermi level can be too high."], "structure": {"cell": {"a": 5.849, "c": 4.645}, "sites": [["Sc", "2c", "1/3", "2/3", 0.25], ["Al", "6h", 0.8425, 0.685, 0.25]], "relaxed_in": "r²SCAN", "starting_structure": "a calculated one from the Alexandria database"}, "values": {"filled_shells": {"Sc 3d": {"electrons_per_atom": 2.2, "centre_eV": -2.08, "lower_mark_eV": -5.2, "upper_mark_eV": -0.4}, "Al 3p": {"electrons_per_atom": 2.2, "centre_eV": -3.69, "lower_mark_eV": -7.8, "upper_mark_eV": -1.0}}, "states_at_the_fermi_level_per_eV_per_atom": 0.42, "mean_states_per_eV_per_atom_in_ranges_from_the_fermi_level": {"−1.5 to 0 eV": 0.39, "−0.3 to 0 eV": 0.41, "0 to 0.3 eV": 0.43, "0 to 1.5 eV": 0.48}, "shares_at_the_fermi_level_percent": {"Al 3p": 42, "Sc 3d": 39, "the rest": 19}, "states_at_the_fermi_level_per_eV_per_atom_of_its_element": {"Sc 3d": 0.65, "Al 3p": 0.24}}, "ground_state": {"method": "r²SCAN", "program": "our DFT code", "energy_above_hull_meV_per_atom": 51, "magnetic_order": "none"}, "notes_on_the_results": {"notes": ["Within 1.5 eV of the Fermi level the density of states, per eV and atom and averaged over about 0.1 eV, is highest (0.75) at the upper end of that range. Within 1.5 eV of the Fermi level it is lowest (0.25) at +0.50 eV.", "The remaining notes are on the crystal's structure and ground state.", "The crystal lies 51 meV per atom above another structure of this formula, one from the Materials Project in space group Pm-3m."]}, "run_times": {"this_property": ["Our DFT code, r²SCAN single point with density of states (8 atoms, 392 k-points, 2,366-point k-mesh for the density of states): 15 s on 4 vCPUs (AMD EPYC)."]}}